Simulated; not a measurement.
{"formula": "Zr2Cr4Zn3C3", "space_group": "C2/c", "property": "plasma frequency and Fermi velocity", "method": {"name": "r²SCAN", "program": "The DFT code and BoltzTraP2 26.3.1", "known_error": "In our tests on 28 metals, its plasma frequencies missed the measured ones by 13% in the median and were mostly too high, most of all in the magnets Fe and FeSn, at 1.7 and 2.6 times the measured."}, "notes": ["BoltzTraP2 interpolated the bands from 1469 irreducible k-points. The sums over the Fermi surface are at 300 K, without spin–orbit coupling. The plasma frequency is Drude's, unscreened. All electrons are taken to have one mean free path λ, which isn't calculated. Correlations that make electrons heavier are left out.", "These are the figures of the magnetic order that is given, and can change much with that order.", "The remaining notes are on the crystal's structure and ground state.", "r²SCAN puts the magnetic metals Cr, Fe and Co too low in energy beside many of their compounds, so one that has been made can seem unstable, most of all where that element is among its competing phases.", "r²SCAN can give a metal moments that are too large, or that the real one lacks, and can choose the wrong order."], "values": {"plasma_frequency_eV": 1.33, "rms_fermi_velocity_1e5_m_per_s": 1.42, "resistivity_times_mean_free_path_1e-16_ohm_m2": 44.6, "lowest_plasma_frequency_eV": 1.27, "highest_plasma_frequency_eV": 1.43, "resistivity_times_mean_free_path_along_best_axis_1e-16_ohm_m2": 40.4, "resistivity_times_mean_free_path_along_worst_axis_1e-16_ohm_m2": 48.4}, "structure": {"cell": {"a": 9.014, "b": 5.197, "c": 13.285, "beta": 103.27}, "sites": [["Zr", "8f", 0.0421, 0.08, 0.8878], ["Cr", "8f", 0.1089, 0.4082, 0.0754], ["Cr", "8f", 0.2287, 0.4206, 0.4245], ["Zn", "4e", 0, 0.4308, 0.25], ["Zn", "8f", 0.2439, 0.1591, 0.2516], ["C", "4c", 0.25, 0.25, 0], ["C", "8f", 0.0856, 0.2575, 0.5001]], "relaxed_in": "r²SCAN", "starting_structure": "a calculated one from the Open Quantum Materials Database"}, "ground_state": {"method": "r²SCAN", "program": "dft", "energy_above_hull_meV_per_atom": 34, "magnetic_order": "antiferromagnetic"}, "notes_on_the_results": {"notes": ["The plasma frequency is 1.43 eV normal to the bc plane, 1.29 along b and 1.27 along c, with a root mean square of 1.33. On their own k-mesh, these sums have 0.43 states per eV and atom at the Fermi level.", "The resistivity times λ is 40.4 × 10⁻¹⁶ Ω m² at 23° from the normal to the bc plane, 45.6 at 7° from [10−1] and 48.4 along b, with a harmonic mean of 44.6."]}, "run_times": {"this_property": ["r²SCAN single point with band energies, 9 runs (24 atoms, 300 k-points, spin-polarised): from 1.7 min (bands at 70 k-points) to 4.0 min (bands at 490 k-points) on 16 vCPUs (AMD EPYC), summing to 29 min.", "BoltzTraP2, band interpolation and Boltzmann transport, 4 runs (24 atoms, 16 bands): from 4 s (70 irreducible k-points) to 13 s (1,469 irreducible k-points) on 4 vCPUs (AMD EPYC), summing to 28 s.", "Together these used 7.8 vCPU-hours."]}}